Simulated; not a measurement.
{"property": "adsorption energy", "adsorbate": "AcOH", "adsorbate_name": "acetic acid", "adsorbate_formula": "C2H4O2", "surface": "θ-TaN(0001), with a full layer of NH in the places of the next N", "series": ["Adsorption of AcOH on NHx-ended nitrides, changing the nitride"], "definition": "The energy of the slab with one adsorbate, less those of the relaxed clean slab and the free adsorbate, so that a negative one means binding. It has no zero-point, thermal or spin–orbit term.", "method": "Plane-wave PAW DFT, with a dipole correction and Gaussian smearing of 0.2 eV, extrapolated to none. r²SCAN+rVV10 relaxed the slabs at a cutoff of 570 eV with a shifted 2×2 mesh, and their energies are single points with a shifted 3×3 mesh. rev-vdW-DF2 and vdW-DF2 each relaxed the lowest structure and its references again, with no search of its own (so a looser form may be lower in it) and with the slab scaled to its own lattice, at 510 eV (570 for vdW-DF2). The free adsorbate is in a box, at Γ with 0.01 eV of smearing. The DFT code's cutoffs are the middle of a smooth edge, and its single points have its search for lower electronic states. The slab's runs have no spin.", "slab": "The slab was cut from the bulk crystal, with 7 atomic layers, and Ta outermost on both sides. The lowest 3 are held at the bulk's places. Its cell has 48 Ta, 48 N and 12 H, and one adsorbate on one side, which is 1.12 per nm².", "search": "The learned potential PET-MAD with D3 and another learned potential proposed poses from 240 starts and 48 further moves. DFT took a few steps in 10 trials, and went on to relax 4. The search was for the whole molecule, and didn't look for its reactions, whose products may lie much lower. Starts were put in contact, so a barrier may lie between the gas and a structure here.", "known_errors": "This sort of face wasn't checked against measurements. On others r²SCAN+rVV10 mostly bound small adsorbates too strongly, with mean errors of 23% for atoms, radicals and CO on bare metals, 31% for other molecules there and 41% on bare conducting compounds. Against the RPA on its own structures, on Cu, Ru, Mo and TiN, r²SCAN+rVV10 bound molecules more strongly by 0.42 eV on average (44%, in 38 cases), and atoms and radicals by 0.45 eV (12%, in 17). rev-vdW-DF2 did so by 21% and 13%. In 70 random cases, two searches that were at least as thorough as this one differed by over 0.05 eV in five (by up to 1.2 eV, or about 50%), and in a sixth only one of them found a minimum with the molecule whole. So a lower structure is missed in a few per cent or more. In 25 cases, 1.3 to 2 times the area moved the energy by 0.02 eV on average (1%), and 0.19 at most. On ten metallic faces two more held layers moved CO's and O's energies by 0.06 eV on average (2%), and by 0.13 at most.", "notes": ["θ-TaN has the structure of WC, and isn't the usual hexagonal phase, ε. Barrier films are mostly cubic or amorphous. The full, ordered layer is an idealised ending."], "adsorption_energy_eV": {"r²SCAN+rVV10": -0.54, "rev-vdW-DF2": -0.45, "vdW-DF2": -0.37}, "agreement": "The 3 functionals agree on the sign. They span 0.17 eV, or 31% of r²SCAN+rVV10's value.", "log10_of_the_desorption_rate_per_s": {"about": "Only an estimate, which takes the binding energy for the barrier. Its prefactor of 1e16 per second is assumed, and could be off by two or three powers of ten. Each 0.1 eV of error in the energy is about another, and r²SCAN+rVV10 mostly binds too strongly, so the true rate is probably higher, and may lie outside the range. A reaction may come first.", "150 °C": {"r²SCAN+rVV10": 10, "range_over_the_functionals": [10, 12]}, "300 °C": {"r²SCAN+rVV10": 11, "range_over_the_functionals": [11, 13]}}, "in_r²SCAN+rVV10": {"geometry": {"about": "A bond here is a distance within 0.4 Å of the sum of two covalent radii, or 0.3 Å with H.", "binding": "No atom of it is within bonding distance of the surface. It donates 1 hydrogen bond and accepts 1 hydrogen bond.", "hydrogen_bonds_ang": [{"surface N–H···O": 2.01}, {"adsorbate O–H···N": 2.06}], "height_of_its_lowest_O_over_the_outermost_N_ang": 2.52, "its_most_changed_bonds_free_and_adsorbed_ang": {"O–H": [[0.968, 0.992]], "C–O": [[1.356, 1.337], [1.203, 1.213]], "C–H": [[1.085, 1.091], [1.09, 1.085], [1.091, 1.091]]}, "largest_move_in_the_slab_but_for_H_ang": {"N": 0.03}, "shortest_distance_to_its_periodic_images_ang": 7.96}, "parts_of_the_energy_eV": {"straining_the_slab": 0.11, "straining_the_adsorbate": 0.03, "joining_the_two_in_those_shapes": -0.68}, "rVV10's_term_within_the_whole_eV": -0.21, "bader_charges_e": {"net_on_the_adsorbate's_atoms": -0.04, "at_its_closest_bonds_before_and_after": {"surface H (which had bonds to 1 N)": [0.35, 0.42], "adsorbate O (which had bonds to 1 C)": [-1.23, -1.24], "adsorbate H (which had bonds to 1 O)": [0.59, 0.62], "surface N (which had bonds to 1 H and 3 Ta)": [-1.43, -1.49]}}, "dipole_of_the_free_adsorbate_debye": 1.77, "work_function_clean_and_covered_eV": [2.97, 2.9], "d_band_centre_of_the_clean_site_from_the_fermi_level_eV": {"Ta": 2.13}, "structure": {"about": "In Å, from the slab's nearest atom, with z along the outward normal.", "cell_ang": [[10.15, 0.0, 0.0], [-5.075, 8.79, 0.0], [0.0, 0.0, 32.0]], "adsorbate": ["C -0.68 1.17 3.81", "C -0.46 0.81 2.38", "O 0.12 -0.18 2.00", "O -1.00 1.71 1.55", "H -1.75 1.24 4.02", "H -0.26 2.16 4.01", "H -0.22 0.43 4.46", "H -0.85 1.46 0.61"], "nearest_atoms_of_the_slab": ["H 0.00 0.00 0.00", "N -0.18 0.29 -0.96", "H -2.85 1.81 0.04", "H -0.15 3.37 0.04", "N -0.18 3.26 -0.96", "N -2.74 1.78 -0.96", "Ta -1.03 1.77 -2.18", "H 2.32 -1.14 0.04", "H -0.18 -2.58 0.04", "H -2.70 -1.16 0.04", "H 2.35 1.76 0.04", "N 2.36 1.78 -0.97", "N -2.73 -1.16 -0.97", "H -2.73 4.73 0.04", "N 2.34 -1.15 -0.97", "Ta 1.50 0.32 -2.21", "Ta -1.05 -1.15 -2.21", "N -0.19 -2.61 -0.97"]}}, "as_the_other_functionals_relaxed_it": {"rev-vdW-DF2": {"lattice_longer_by_percent": 0.3, "distance_from_its_H_to_Ta_ang": 2.83}, "vdW-DF2": {"lattice_longer_by_percent": 2.7, "binding": "No atom of it is within bonding distance of the surface. It accepts 1 hydrogen bond.", "distance_from_its_H_to_Ta_ang": 3.05}}, "orbital_levels_from_the_vacuum_eV": {"about": "An empty level within 1.2 eV of the vacuum is left out.", "r²SCAN+rVV10": {"free_adsorbate": {"highest_filled": -6.82}}}, "runs_below": "They are those on the slab with its adsorbate, and any that ran out of memory. The references' had like inputs, and are left out with their warnings. The first steps were stopped after six on purpose, which the DFT code can call a failure.", "run_times": ["relaxations with a learned potential, and not DFT (116 atoms): 51 s on one shared H100.", "search for poses with the learned potential PET-MAD-S 1.6.0 and D3 (116 atoms): 842 s on 16 vCPUs (Intel Xeon).", "r²SCAN+rVV10 first steps from several poses in the DFT code, 3 runs (116 atoms): 705 to 1,321 s each on 8 vCPUs (AMD EPYC).", "r²SCAN+rVV10 relaxation, 4 runs (116 atoms): 155 to 1,666 s each on 8 vCPUs (AMD EPYC).", "run in the DFT code that needed more memory, 2 runs: 1,282 to 1,525 s each on 8 vCPUs (AMD EPYC).", "r²SCAN+rVV10 single point (116 atoms): 611 s on 16 vCPUs (AMD EPYC).", "r²SCAN+rVV10 single point (116 atoms): 1,312 s on 8 vCPUs (AMD EPYC).", "rev-vdW-DF2 relaxation (116 atoms): 802 s on 8 vCPUs (AMD EPYC).", "rev-vdW-DF2 single point (116 atoms): 210 s on 8 vCPUs (AMD EPYC).", "vdW-DF2 relaxation (116 atoms): 884 s on 8 vCPUs (AMD EPYC).", "vdW-DF2 single point (116 atoms): 410 s on 8 vCPUs (AMD EPYC)."]}